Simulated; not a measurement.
{"formula": "Na2CaV4O12", "space_group": "P4/nbm", "property": "band gap", "method": {"name": "HSE06, without phonons or spin–orbit coupling, but for the values that name the coupling", "program": "dft"}, "values": {"band_gap_eV": 4.44, "gap_type": "direct", "valence_top_at": "Γ", "conduction_bottom_at": "Γ", "least_direct_gap_eV": 4.44, "band_gap_with_spin_orbit_eV": 4.43}, "structure": {"origin_choice": 2, "cell": {"a": 10.351, "c": 4.943}, "sites": [["Na", "4e", 0, 0, 0], ["Ca", "2a", 0.25, 0.25, 0], ["V", "8l", 0.527, 0.25, 0.5], ["O", "8m", 0.1291, 0.8709, 0.3502], ["O", "16n", 0.0604, 0.1834, 0.2594]], "relaxed_in": "r²SCAN", "starting_structure": "a calculated one from the Materials Project"}, "measured": ["The measured optical gap is 2.92 eV, at an unstated temperature, on a polycrystal, taken here to be of the form with space group P4/nbm (Liu et al., Journal of Alloys and Compounds, 2021).", "A measured optical gap includes the effect of vibrations, which usually narrow it, by as much as 1 eV in the widest gaps. The exciton's binding lowers it too, and only some calculations include that. It can lie above a calculated one where the gap is indirect or forbidden, or where it is read from a Tauc plot, which depends on the kind of transition that is assumed."], "ground_state": {"method": "r²SCAN", "program": "dft", "energy_above_hull_meV_per_atom": 0, "band_gap_eV": 3.25, "magnetic_order": "none"}, "notes_on_the_results": {"notes": ["The gap with spin–orbit coupling is HSE06's, less the 0.01 eV that the coupling takes from the gap in r²SCAN on this structure."], "on_the_method": {"known_error": "In our tests on 35 oxides of early transition metals to which it gave over 4 eV, HSE06's gap was always wider than the measured one, mostly an edge of absorption, by 1.0 eV on average."}}, "run_times": {"this_property": ["HSE06 single point with band energies (38 atoms, 12 k-points, bands at 4 k-points): 52 s on 16 vCPUs (AMD EPYC).", "r²SCAN+SOC single point with band energies (38 atoms, 24 k-points, with a search for the band edges over many further k-points): 31 s on 16 vCPUs (AMD EPYC).", "Together these used 22 vCPU-minutes.", "Of these, the runs added for a study of the band edges with spin–orbit coupling (methods run: r²SCAN+SOC) used 8.3 vCPU-minutes.", "A calculation may also rest on runs that weren't added for it."]}}